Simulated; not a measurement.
{"formula": "SrCa3Zn8", "space_group": "R3m", "property": "plasma frequency and Fermi velocity", "method": {"name": "r²SCAN", "program": "The DFT code and BoltzTraP2 26.3.1", "known_error": "In our tests on 28 metals, its plasma frequencies missed the measured ones by 13% in the median and were mostly too high, most of all in the magnets Fe and FeSn, at 1.7 and 2.6 times the measured."}, "notes": ["BoltzTraP2 interpolated the bands from 1794 irreducible k-points. The sums over the Fermi surface are at 300 K, without spin–orbit coupling. The plasma frequency is Drude's, unscreened. All electrons are taken to have one mean free path λ, which isn't calculated. Correlations that make electrons heavier are left out."], "structure": {"cell": {"a": 5.562, "c": 27.242}, "sites": [["Sr", "3a", 0, 0, 0], ["Ca", "3a", 0, 0, 0.1255], ["Ca", "3a", 0, 0, 0.4995], ["Ca", "3a", 0, 0, 0.6237], ["Zn", "3a", 0, 0, 0.3112], ["Zn", "3a", 0, 0, 0.8128], ["Zn", "9b", 0.1657, 0.8343, 0.3973], ["Zn", "9b", 0.1681, 0.8319, 0.8941]], "relaxed_in": "r²SCAN", "starting_structure": "a calculated one from the Alexandria database"}, "values": {"plasma_frequency_eV": 5.39, "rms_fermi_velocity_1e5_m_per_s": 6.63, "resistivity_times_mean_free_path_1e-16_ohm_m2": 12.0, "lowest_plasma_frequency_eV": 5.37, "highest_plasma_frequency_eV": 5.4, "resistivity_times_mean_free_path_along_best_axis_1e-16_ohm_m2": 11.9, "resistivity_times_mean_free_path_along_worst_axis_1e-16_ohm_m2": 12.3}, "ground_state": {"method": "r²SCAN", "program": "dft", "energy_above_hull_meV_per_atom": 57, "magnetic_order": "none"}, "notes_on_the_results": {"notes": ["The plasma frequency is 5.40 eV in the ab plane and 5.37 along c, with a root mean square of 5.39. On their own k-mesh, these sums have 0.51 states per eV and atom at the Fermi level.", "The resistivity times λ is 11.9 × 10⁻¹⁶ Ω m² in the ab plane and 12.3 along c, with a harmonic mean of 12.0."]}, "run_times": {"this_property": ["r²SCAN single point with band energies (12 atoms, 196 k-points, bands at 42 k-points): 33 s on 4 vCPUs (AMD EPYC).", "r²SCAN single point with band energies, 8 runs (12 atoms, 196 k-points): from 20 s (bands at 98 k-points) to 95 s (bands at 1,794 k-points) on 16 vCPUs, summing to 6.2 min.", "BoltzTraP2, band interpolation and Boltzmann transport, 5 runs (12 atoms, 9 bands): from 6 s (42 irreducible k-points) to 23 s (1,794 irreducible k-points) on 4 vCPUs (Intel Xeon), summing to 55 s.", "Together these used 1.7 vCPU-hours."]}}